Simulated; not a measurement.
{"formula": "Cu2ZnSnSe3S", "space_group": "P1", "property": "quasiparticle band gap", "method": {"name": "G₀W₀ from HSE06 with the DFT code's correction for the incomplete basis, without phonons or spin–orbit coupling, but for the values that name the coupling", "program": "The DFT code, with the basis correction from", "known_error": "In our tests on 40 compounds of Cu, G₀W₀ from HSE06 with the basis correction and the self-energy's diagonal alone missed 27 measured band gaps by 0.2 eV on average (by 5% in the median) and by 0.9 at worst, and was too wide in 20 and too narrow in 7. It lay from 0.15 eV above to 0.96 eV above the 13 measured optical gaps, which excitons can lower, and differed from them by 14% in the median. Spin–orbit coupling was included in 1 of those tests."}, "notes": ["For the gap with spin–orbit coupling, each band edge is moved as the coupling moves it in r²SCAN."], "values": {"band_gap_eV": 1.17, "gap_type": "direct", "valence_top_at": "Γ", "conduction_bottom_at": "Γ", "least_direct_gap_eV": 1.17, "numerical_error_eV": 0.26, "quasiparticle_weight_at_valence_top": 0.73, "quasiparticle_weight_at_conduction_bottom": 0.77, "gap_between_the_same_states_in_HSE06_eV": 0.92, "gap_between_the_same_states_with_bare_exchange_eV": 7.6, "band_gap_with_spin_orbit_eV": 1.16, "least_direct_gap_with_spin_orbit_eV": 1.16}, "measured": ["Measured on Cu2ZnSn(S0.25Se0.75)4 (alloy, kesterite, I-4): optical gap 1.1 eV (film, solar cell absorber, S/(S+Se) ratio by EDS, external quantum efficiency)."], "structure": {"cell": {"a": 5.625, "b": 5.627, "c": 6.872, "alpha": 114.05, "beta": 113.9, "gamma": 90.16}, "sites": [["Cu", "1a", 0, 0, 0], ["Cu", "1a", 0.2953, 0.7635, 0.5282], ["Zn", "1a", 0.5277, 0.4827, 0.0084], ["Sn", "1a", 0.7702, 0.2402, 0.5157], ["Se", "1a", 0.1623, 0.6411, 0.7755], ["Se", "1a", 0.3739, 0.373, 0.2542], ["Se", "1a", 0.9134, 0.8537, 0.2547], ["S", "1a", 0.6448, 0.1129, 0.7714]], "relaxed_in": "r²SCAN", "starting_structure": "a calculated one from the Materials Project"}, "ground_state": {"method": "r²SCAN", "program": "dft", "energy_above_hull_meV_per_atom": 16, "band_gap_eV": 0.19, "band_gap_with_spin_orbit_eV": 0.17, "magnetic_order": "none"}, "notes_on_the_results": {"notes": ["On 36 k-points, with the screening and the empty bands cut off at 100 eV, G₀W₀'s gap is an unconverged 0.82 eV between the final edge states. Extrapolating the mesh, from 16 and 36 points, changes that by +0.06 eV. The DFT code's own correction for the incomplete basis, taken from two further runs on that finer mesh, one without it and one with it and with the program's own choice of bands and screening cutoff, changes it by +0.30 eV. The numerical error is about ±0.26 eV, mostly from the basis. The basis's share of that error isn't measured for this crystal, but is taken as 40% of the correction, and at least 0.25 eV.", "The compact d levels of Cu and Zn converge very slowly with the basis in GW, so where they form a band edge, the gap rests on the DFT code's correction for that basis, and may be off by a few tenths of an eV. Its accuracy isn't established for Zn, where the error may be larger.", "Spin–orbit coupling changes r²SCAN's gap by under 0.02 eV.", "With the coupling, r²SCAN's least direct gap is 0.17 eV. Its bands are taken not to be inverted, since the states on the gap's two sides don't exchange their weights on the elements.", "As is usual, this G₀W₀ takes only the self-energy's diagonal, and linearises the quasiparticle equation. The weights Z are from the runs without the basis correction.", "The DFT code gives the quasiparticle levels and their correction for the basis, and our own scripts extrapolate them in k-points and interpolate them onto a denser mesh of k-points."]}, "run_times": {"this_property": ["G₀W₀@HSE06 quasiparticle energies with their ground state (8 atoms, 16 k-points, 463 bands, 100 eV screening cutoff): 2.0 min on 4 vCPUs (AMD EPYC).", "G₀W₀@HSE06 quasiparticle energies with their ground state (8 atoms, 36 k-points, 463 bands, 100 eV screening cutoff): 73 s on 16 vCPUs (AMD EPYC).", "r²SCAN single point with band energies, 3 runs (8 atoms): from 19 s (100 k-points, bands at 8 k-points) to 24 s (150 k-points, bands at 20 k-points) on 4 vCPUs (AMD EPYC), summing to 66 s.", "G₀W₀@HSE06 quasiparticle energies without the basis correction, with their ground state (8 atoms, 36 k-points, 463 bands, 100 eV screening cutoff): 3.2 min on 4 vCPUs (Intel Xeon).", "G₀W₀@HSE06 quasiparticle energies with the basis correction, with their ground state (8 atoms, 36 k-points, 302 bands, 100 eV screening cutoff): 2.1 min on 4 vCPUs (Intel Xeon).", "r²SCAN+SOC single point with band energies, 2 runs (8 atoms, 100 k-points): 26 s (bands at 8 k-points) and 31 s (with a search for the band edges over many further k-points) on 16 vCPUs.", "Together these used 68 vCPU-minutes."]}}